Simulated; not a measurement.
{"formula": "PrSbO4", "space_group": "P2_1/c", "property": "refractive index and optical absorption", "method": {"name": "r²SCAN by independent particles, moved to HSE06's gap, without excitons, local fields, phonons or spin–orbit coupling", "program": "our DFT code"}, "notes": ["If p, d or f levels of Sb form a band edge, spin–orbit coupling mixes them, which can brighten a weak or forbidden transition, though not one that parity forbids, and can shrink the spread between polarisations. The 4f electrons of Pr are held in the core, so every transition from or to them is missing, and the real crystal can absorb light below these onsets.", "The remaining notes are on the crystal's structure and ground state.", "Pr is calculated as trivalent, with its 4f electrons held in the core, so their moment and levels are left out. Its PAW file is pslibrary's, regenerated with an added f projector that was set by agreement with VASP.", "Pr's filled 4f level can really lie above the anions' bands, and narrow the gap greatly.", "The gap in r²SCAN is usually too narrow, unless a real 4f level lies inside it.", "The ground state's values with spin–orbit coupling are our DFT code's without it, plus the changes that VASP finds in r²SCAN, since our DFT code can't add it with our PAW files that hold 4f electrons in the core."], "values": {"refractive_index_at_long_wavelengths": 1.89, "electronic_permittivity": 3.58, "refractive_index_at_589_nm": 1.92, "refractive_index_at_589_nm_by_polarisation": {"along b": 1.9, "at 6° from a": 1.92, "nearly perpendicular to the ab plane": 1.95}, "birefringence_at_long_wavelengths": 0.039, "birefringence_at_589_nm": 0.041, "abbe_number": 44, "onset_of_direct_absorption_at_1_per_μm_eV": 5.27, "onset_above_band_gap_eV": 0.3, "onset_of_direct_absorption_at_10_per_μm_eV": 5.94, "direct_absorption_at_589_nm_per_μm": 0, "efficiency_of_an_ideal_solar_cell_0.5_μm_thick_by_direct_absorption_percent": 0.0}, "structure": {"cell": {"a": 5.361, "b": 5.067, "c": 13.429, "beta": 108.49}, "sites": [["Pr", "4e", 0.152, 0.1868, 0.1629], ["Sb", "4e", 0.4158, 0.2479, 0.4296], ["O", "4e", 0.0804, 0.1246, 0.3338], ["O", "4e", 0.2544, 0.5633, 0.476], ["O", "4e", 0.3655, 0.0728, 0.558], ["O", "4e", 0.4838, 0.0995, 0.8097]], "relaxed_in": "r²SCAN", "starting_structure": "a calculated one from the Materials Project"}, "ground_state": {"method": "r²SCAN", "program": "our DFT code", "energy_above_hull_meV_per_atom": 8, "magnetic_order_without_4f_moments": "none"}, "notes_on_the_results": {"notes": ["Every transition is moved up by 1.06 eV, which makes the least direct gap 4.98 eV, as in HSE06. That is also its band gap, to within 0.02 eV.", "The transition across r²SCAN's least direct gap, at Γ, is weak: its Kane energy 2|p|²/m is 0.69 eV, as a mean over polarisations. That is summed over the 2 transitions within about 0.03 eV of the lowest. The first transition at that point whose mean Kane energy is 1 eV or more lies 0.31 eV higher.", "Some polarisation reaches 1 per μm at 5.03 eV, and at 5.39 eV all of them do, a spread of 0.36 eV. The first polarisation lies nearly perpendicular to the bc plane and the last perpendicular to the ab plane, 75° apart.", "Up to 12 eV, the mean ε₂, smoothed, has peaks of 2.2 at 6.9 eV, 4.7 at 8.3 eV and 5.1 at 9.6 eV.", "The onsets share the error of HSE06's gap. In our tests on crystals other than halides to which it gave 4 to 6 eV, HSE06 missed 14 measured band gaps by 0.4 eV on average, nearly always too narrow, and 28 edges of absorption by as much, either way.", "The remaining notes are on the crystal's structure and ground state.", "The crystal lies 8 meV per atom above another structure of this formula, one from the Materials Project in space group P2_1/c too but with its atoms arranged differently."], "on_the_method": {"known_error": "We have no test with 4f electrons held in the core, and in our tests on 54 other crystals with direct gaps over 1.2 eV, it missed the refractive index measured below the gap by 3% on average."}}, "run_times": {"this_property": ["Our DFT code, HSE06 single point with band energies (24 atoms, 18 k-points, bands at 8 k-points): 3.6 min on 16 vCPUs (AMD EPYC).", "Our DFT code, r²SCAN single point with independent-particle optics, 2 runs (24 atoms, 60 k-points): 34 s (1 k-point for the optics, 62 empty bands) and 10 min (94 empty bands) on 4 vCPUs (AMD EPYC).", "Together these used 1.7 vCPU-hours."]}}